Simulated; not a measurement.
{"formula": "Fe3Ni3Ga2", "space_group": "Pmmm", "property": "plasma frequency and Fermi velocity", "method": {"name": "r²SCAN", "program": "The DFT code and BoltzTraP2 26.3.1", "known_error": "In our tests on 28 metals, its plasma frequencies missed the measured ones by 13% in the median and were mostly too high, most of all in the magnets Fe and FeSn, at 1.7 and 2.6 times the measured."}, "notes": ["BoltzTraP2 interpolated the bands from 3640 irreducible k-points. The sums over the Fermi surface are at 300 K, without spin–orbit coupling. The plasma frequency is Drude's, unscreened. All electrons are taken to have one mean free path λ, which isn't calculated. Correlations that make electrons heavier are left out.", "These are the figures of the magnetic order that is given, and can change much with that order.", "The remaining notes are on the crystal's structure and ground state.", "r²SCAN puts the magnetic metals Cr, Fe and Co too low in energy beside many of their compounds, so one that has been made can seem unstable, most of all where that element is among its competing phases.", "r²SCAN can give a metal moments that are too large, or that the real one lacks, and can choose the wrong order."], "structure": {"cell": {"a": 3.631, "b": 3.725, "c": 6.963}, "sites": [["Fe", "1a", 0, 0, 0], ["Fe", "2s", 0.5, 0, 0.2477], ["Ni", "1c", 0, 0, 0.5], ["Ni", "1f", 0.5, 0.5, 0], ["Ni", "1h", 0.5, 0.5, 0.5], ["Ga", "2r", 0, 0.5, 0.2587]], "relaxed_in": "r²SCAN", "starting_structure": "a calculated one from the Alexandria database"}, "values": {"plasma_frequency_eV": 2.42, "rms_fermi_velocity_1e5_m_per_s": 2.49, "resistivity_times_mean_free_path_1e-16_ohm_m2": 23.1, "lowest_plasma_frequency_eV": 2.12, "highest_plasma_frequency_eV": 2.88, "resistivity_times_mean_free_path_along_best_axis_1e-16_ohm_m2": 16.6, "resistivity_times_mean_free_path_along_worst_axis_1e-16_ohm_m2": 29.2}, "ground_state": {"method": "r²SCAN", "program": "dft", "energy_above_hull_meV_per_atom": 50, "magnetic_order": "antiferromagnetic"}, "notes_on_the_results": {"notes": ["The plasma frequency is 2.88 eV along a, 2.18 along c and 2.12 along b, with a root mean square of 2.42. On their own k-mesh, these sums have 0.42 states per eV and atom at the Fermi level.", "The resistivity times λ is 16.6 × 10⁻¹⁶ Ω m² along a, 28.3 along c and 29.2 along b, with a harmonic mean of 23.1."]}, "run_times": {"this_property": ["r²SCAN single point with band energies, 23 runs (16 atoms, 462 k-points, spin-polarised): from 36 s (bands at 88 k-points) to 89 s (bands at 320 k-points) on 16 vCPUs (AMD EPYC), summing to 26 min.", "BoltzTraP2, band interpolation and Boltzmann transport, 4 runs (16 atoms, 26 bands): from 6 s (88 irreducible k-points) to 17 s (1,344 irreducible k-points) on 4 vCPUs (AMD EPYC), summing to 36 s.", "BoltzTraP2, band interpolation and Boltzmann transport (16 atoms, 26 bands, 3,640 irreducible k-points): 97 s on 32 vCPUs (AMD EPYC).", "Together these used 7.7 vCPU-hours."]}}